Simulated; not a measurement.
{"formula": "Nd4Si3S12", "space_group": "R3c", "property": "band gap under pressure", "method": {"name": "r²SCAN, from cells of slightly less and more volume with the shape and atoms relaxed, at 0 K", "program": "our DFT code", "known_error": "In our tests of r²SCAN on nine mostly stiff crystals without moments, the gap's dE/d ln V was on average 1.0 eV from the measured one and its dE/dP 7 meV per GPa, though a soft crystal's error per GPa can be many times that; none of those tests used our PAW files with 4f in the core."}, "notes": ["With 4f held in the core, the band edges are those of the other electrons, and the real crystal may have a 4f level between them.", "The remaining notes are on the crystal's structure and ground state.", "A real form can lie above another if it is made at high pressure or temperature. DFT can also misrank two forms, as r²SCAN puts rutile above anatase, and hcp Co above bcc.", "Nd is calculated as trivalent, with its 4f electrons held in the core, so their moment and levels are left out. Its PAW file is pslibrary's, regenerated with an added f projector that was set by agreement with VASP.", "The gap in r²SCAN is usually too narrow, but the 4f levels that are left out, above all Pr's and Tb's, can really lie inside a wide gap, and make the real one narrower still."], "caution": "Some of these results are doubtful; see the notes after them.", "structure": {"cell": {"a": 19.219, "c": 7.961}, "sites": [["Nd", "6a", 0, 0, 0], ["Nd", "18b", 0.0039, 0.2325, 0.2097], ["Si", "18b", 0.1476, 0.4674, 0.325], ["S", "18b", 0.0657, 0.3991, 0.5182], ["S", "18b", 0.0838, 0.2018, 0.5083], ["S", "18b", 0.1254, 0.0609, 0.7496], ["S", "18b", 0.1531, 0.3809, 0.1698]], "relaxed_in": "r²SCAN", "starting_structure": "a calculated one from the Materials Project"}, "values": {"gap_slope_with_pressure_meV_per_GPa": 2.7, "gap_slope_with_log_volume_eV": -0.16, "least_direct_gap_slope_with_log_volume_eV": -0.16, "hydrostatic_bulk_modulus_GPa": 59.5}, "ground_state": {"method": "r²SCAN", "program": "our DFT code", "energy_above_hull_meV_per_atom": 15, "band_gap_eV": 2.43, "magnetic_order_without_4f_moments": "none"}, "notes_on_the_results": {"notes": ["With 2% less and more volume (steps of 0.02 in ln V), and the shape and atoms relaxed, the pressure changes by +1.25 and −1.13 GPa, which is a bulk modulus of 59.5 GPa. Each 1% of volume changes a by 0.36% and c by 0.28%.", "The r²SCAN gap changes by +1 meV when squeezed and by −6 meV when stretched, so dE/d ln V is −0.16 eV and dE/dP is 2.7 meV per GPa. The two sides differ, so that slope is rough.", "The gap stays direct, so the least direct gap has nearly the same slope.", "A slope of under 1 eV in the volume is within the method's error, so even its sign is unsure.", "The remaining notes are on the crystal's structure and ground state.", "The crystal lies 15 meV per atom above another structure of this formula, one built by analogy with a form of Gd₄Si₃S₁₂, in space group P2_1/c."]}, "run_times": {"this_property": ["Our DFT code, r²SCAN relaxation in a fixed cell, 5 runs (38 atoms, 54 k-points): from 33 s (1 step) to 81 s (5 steps) on 16 vCPUs (AMD EPYC), summing to 4.8 min.", "Our DFT code, r²SCAN single point with band energies, 3 runs (38 atoms, 3×3×3 k-mesh, bands at 16 k-points): 25 to 82 s each on 16 vCPUs, summing to 2.2 min.", "Together these used 1.9 vCPU-hours."]}}